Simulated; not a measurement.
{"formula": "K4CdAs2", "space_group": "R-3m", "property": "band gap under pressure", "method": {"name": "r²SCAN+rVV10, from cells of slightly less and more volume with the shape and atoms relaxed, at 0 K", "program": "dft", "known_error": "In our tests of r²SCAN on nine mostly stiff crystals without moments, the gap's dE/d ln V was on average 1.0 eV from the measured one and its dE/dP 7 meV per GPa, though a soft crystal's error per GPa can be many times that."}, "caution": "The crystal's structure or ground state is in some doubt; see the notes after the results.", "values": {"gap_slope_with_pressure_meV_per_GPa": 104, "gap_slope_with_log_volume_eV": -1.77, "least_direct_gap_slope_with_log_volume_eV": -2.03, "hydrostatic_bulk_modulus_GPa": 17.0}, "structure": {"cell": {"a": 5.74, "c": 27.667}, "sites": [["K", "6c", 0, 0, 0.208], ["K", "6c", 0, 0, 0.391], ["Cd", "3a", 0, 0, 0], ["As", "6c", 0, 0, 0.0895]], "relaxed_in": "r²SCAN+rVV10", "starting_structure": "a measured one from the Crystallography Open Database"}, "ground_state": {"method": "r²SCAN+rVV10", "program": "dft", "energy_above_hull_meV_per_atom": 0, "band_gap_eV": 0.96, "magnetic_order": "none"}, "notes_on_the_results": {"notes": ["With 2% less and more volume (steps of 0.02 in ln V), and the shape and atoms relaxed, the pressure changes by +0.36 and −0.32 GPa, which is a bulk modulus of 17.0 GPa. Each 1% of volume changes a by 0.37% and c by 0.27%.", "The r²SCAN+rVV10 gap changes by +35 meV when squeezed and by −36 meV when stretched, so dE/d ln V is −1.77 eV and dE/dP is 104.4 meV per GPa.", "The least direct gap changes by +41 meV when squeezed and by −40 meV when stretched, so its dE/d ln V is −2.03 eV and its dE/dP is 119.6 meV per GPa.", "The remaining notes are on the crystal's structure and ground state.", "At its size, the gap in r²SCAN+rVV10 is typically 20 to 40% too narrow, by our tests, and can be under half the real one."]}, "run_times": {"this_property": ["r²SCAN+rVV10 relaxation in a fixed cell, 5 runs (7 atoms, 196 k-points): from 7 s (1 step) to 11 s (3 steps) on 16 vCPUs (AMD EPYC), summing to 48 s.", "r²SCAN+rVV10 single point with band energies, 3 runs (7 atoms, 108 k-points, bands at 27 k-points): 10 to 12 s each on 4 vCPUs (AMD EPYC), summing to 33 s.", "Together these used 15 vCPU-minutes."]}}